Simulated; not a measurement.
{"material": "amorphous Ga₀.₇La₀.₃O₁.₅ on monolayer WS₂", "family": "amorphous insulators on monolayer channels", "design": {"channel": "WS2", "host": "Ga", "guest": "La", "share": 0.3, "nitrogen": 0}, "what": "one periodic stack of amorphous Ga₀.₇La₀.₃O₁.₅ and monolayer WS₂, with two interfaces", "formula": "Ga35La15W12H8O79S24", "method": "A stack is periodic, with one perfect trigonal prismatic sheet of 12 formula units between the two faces of a film of the insulator. The film was melted and quenched alone by the learned potential PET-MAD, with every mass set to 25 u, and four hydrogens on each face, which extra anions balance (two H₂O in an oxide). Restraints kept it within 21 Å, the anions apart, and each hydrogen on an anion near its face. That potential, with D3's dispersion, laid the sheet on the film and set the stack's height. Then r²SCAN+rVV10 relaxed its atoms for up to about eight steps at Γ, and r²SCAN at one other k-point lined up the sheet and the film's middle by the potentials at their atoms. The insulator's edges are medians over 6 cells of the glass alone, which PET-MAD quenched and r²SCAN relaxed. They are from PBE0 with 1/ε∞ of exact exchange, in one snapshot of PET-MAD's zero-point and 300 K vibrations. The sheet is cut from the 2H crystal, as r²SCAN+rVV10 relaxes that. Its edges are the free sheet's in HSE06, each moved as spin–orbit coupling moves r²SCAN's. The code is our DFT code, but for the crystal, the spin–orbit shifts and the glass's ε∞, which are VASP's.", "check_against_measurements": {"summary": "This method failed its check, against 20 barriers for holes by photoemission on MoS₂ and WS₂ of one or more layers. A change of insulator was 1.31 eV off (root mean square), where 0.5 was allowed and predicting no change gives 1.28. The values were 1.0 eV off, and the worst, one each of TiO₂ and ZnO, 2.5 eV. Three changes of channel on silica were 0.95 eV off, against 0.57. Six conduction edges by internal photoemission were from 0.4 eV too low to 1.4 eV too high. These figures are from before hydrogen was tethered to the anions in the melt. The channel's gap, which the barrier for electrons subtracts, is unchecked, as are the density, the permittivity and the bonds.", "properties": {}}, "caveats": ["The barriers rest on the dipoles of the film's faces, which the potential and the assumed amount of hydrogen set, and the standard errors leave that out. The potential feels no long-range field, and nothing keeps a film unpolarised. So a stack's barriers are for the film's middle, between faces whose own can differ by 2 eV. An insulator that is grown on a sheet may meet it quite differently, and its screening of the sheet's gap isn't included.", "A stack has a gap if r²SCAN gives it over 0.3 eV at its one k-point. The others are averaged in, and the mean is unsound if they are the majority.", "By our own rule, a cell is partly crystallised if its cations' strongest Bragg peak is over half a perfect crystal's. Glassy ones have 0.15 to 0.4 of it, and some lie between.", "The hybrid's gaps of these glasses can miss those of real films by about 2 eV either way. Silica's is 9.9 eV against a measured 8.9 (Afanas'ev and Stesmans, 2000).", "The quick quench leaves defects in some films, such as molecules of water, or silicon with under four anions."], "this_stack": {"electron_barrier_ev": 1.548, "hole_barrier_ev": 1.428, "r2scan_gap_at_one_k_point_ev": 2.324}, "mean_of_all_stacks": {"electron_barrier_ev": 1.283, "hole_barrier_ev": 1.693, "percent_with_a_gap": 100.0}, "partly_crystallised": false, "strongest_bragg_peak_of_the_cations": 0.167, "closest_pair_across_without_hydrogen": {"atoms": "S–O", "angstrom": 2.8}, "hydrogens_on_no_anion": 0, "quench_ps": 15.6, "structure_from_learned_potential": {"lattice_angstrom": [[10.97, 0.0, 0.0], [-5.485, 9.5, 0.0], [0.0, 0.0, 26.028]], "sites_fractional": [["W", 0.1803, 0.6764, 0.0575], ["S", 0.8478, 0.3428, 0.9983], ["S", 0.846, 0.3423, 0.1174], ["W", 0.3469, 0.0085, 0.0563], ["S", 0.0142, 0.6746, 0.9965], ["S", 0.0136, 0.6774, 0.1171], ["W", 0.1813, 0.176, 0.0571], ["S", 0.8471, 0.843, 0.9961], ["S", 0.8472, 0.8426, 0.1147], ["W", 0.3477, 0.509, 0.0572], ["S", 0.0158, 0.1784, 0.9976], ["S", 0.0139, 0.1746, 0.1174], ["W", 0.5134, 0.842, 0.0568], ["S", 0.1797, 0.5091, 0.9978], ["S", 0.1815, 0.5099, 0.1177], ["W", 0.5144, 0.3424, 0.0569], ["S", 0.1809, 0.0101, 0.9962], ["S", 0.1799, 0.0082, 0.1161], ["W", 0.6797, 0.6756, 0.0559], ["S", 0.3483, 0.3428, 0.9972], ["S", 0.348, 0.3423, 0.117], ["W", 0.8471, 0.0102, 0.0564], ["S", 0.5124, 0.6749, 0.997], ["S", 0.515, 0.6761, 0.1167], ["W", 0.6807, 0.1745, 0.0566], ["S", 0.3462, 0.8413, 0.9967], ["S", 0.3477, 0.8442, 0.1171], ["W", 0.8484, 0.5104, 0.0574], ["S", 0.5142, 0.1762, 0.9962], ["S", 0.5154, 0.1756, 0.1156], ["W", 0.0145, 0.8421, 0.0559], ["S", 0.6815, 0.508, 0.9972], ["S", 0.6804, 0.5109, 0.1163], ["W", 0.0144, 0.3425, 0.0583], ["S", 0.68, 0.0082, 0.9963], ["S", 0.6808, 0.0088, 0.1167], ["La", 0.6556, 0.1738, 0.6715], ["Ga", 0.0806, 0.8492, 0.6801], ["O", 0.59, 0.919, 0.3129], ["Ga", 0.2867, 0.5248, 0.7418], ["La", 0.642, 0.4076, 0.8732], ["O", 0.8086, 0.6284, 0.3837], ["La", 0.1544, 0.7014, 0.3131], ["La", 0.3198, 0.0872, 0.7663], ["O", 0.4061, 0.7135, 0.7569], ["Ga", 0.4882, 0.2934, 0.243], ["O", 0.5058, 0.2162, 0.6079], ["Ga", 0.9924, 0.0108, 0.7355], ["La", 0.4627, 0.4233, 0.6483], ["Ga", 0.5838, 0.2714, 0.5439], ["O", 0.8581, 0.9741, 0.7858], ["Ga", 0.2541, 0.9708, 0.4223], ["O", 0.459, 0.1613, 0.2968], ["O", 0.4215, 0.2638, 0.8344], ["O", 0.0959, 0.4627, 0.7285], ["O", 0.1968, 0.816, 0.4648], ["O", 0.4444, 0.3319, 0.3824], ["O", 0.4787, 0.4354, 0.2744], ["O", 0.6697, 0.8807, 0.4079], ["Ga", 0.7195, 0.9641, 0.5808], ["Ga", 0.0977, 0.3214, 0.2884], ["O", 0.4626, 0.6937, 0.8737], ["O", 0.3654, 0.8674, 0.2647], ["O", 0.8072, 0.1847, 0.7354], ["O", 0.9661, 0.2507, 0.8151], ["O", 0.2201, 0.3825, 0.3437], ["O", 0.7706, 0.402, 0.5463], ["Ga", 0.2916, 0.5461, 0.8571], ["O", 0.4433, 0.0663, 0.4079], ["O", 0.0773, 0.8998, 0.7502], ["O", 0.2757, 0.7343, 0.5702], ["La", 0.9184, 0.3003, 0.5565], ["O", 0.8806, 0.0645, 0.8901], ["O", 0.2883, 0.244, 0.589], ["Ga", 0.8733, 0.4201, 0.3394], ["Ga", 0.4437, 0.8856, 0.7828], ["O", 0.7064, 0.3049, 0.3748], ["O", 0.1337, 0.867, 0.3706], ["O", 0.8487, 0.8298, 0.2335], ["O", 0.3151, 0.4486, 0.7992], ["Ga", 0.9656, 0.9924, 0.8474], ["Ga", 0.1525, 0.7804, 0.5349], ["O", 0.747, 0.9674, 0.5101], ["Ga", 0.0028, 0.5427, 0.6925], ["La", 0.0898, 0.3844, 0.4213], ["Ga", 0.0348, 0.0766, 0.4569], ["O", 0.9391, 0.9273, 0.6732], ["O", 0.2227, 0.3767, 0.893], ["O", 0.2204, 0.1086, 0.447], ["O", 0.9325, 0.7105, 0.6385], ["O", 0.248, 0.0143, 0.666], ["O", 0.9062, 0.8073, 0.8537], ["La", 0.6684, 0.0901, 0.4471], ["O", 0.6761, 0.4148, 0.2301], ["O", 0.1539, 0.7228, 0.6852], ["O", 0.3531, 0.5384, 0.6774], ["O", 0.9551, 0.1361, 0.4082], ["O", 0.032, 0.1602, 0.5168], ["O", 0.5466, 0.3282, 0.4826], ["O", 0.7107, 0.204, 0.8543], ["O", 0.2199, 0.5749, 0.4803], ["O", 0.0331, 0.1356, 0.2699], ["O", 0.1609, 0.4884, 0.2536], ["O", 0.1094, 0.1995, 0.7261], ["Ga", 0.3137, 0.7428, 0.4474], ["Ga", 0.9485, 0.8102, 0.3846], ["O", 0.6722, 0.5401, 0.5984], ["O", 0.3387, 0.7257, 0.3792], ["O", 0.1404, 0.8996, 0.2627], ["Ga", 0.3306, 0.0113, 0.2523], ["O", 0.2917, 0.3735, 0.4781], ["La", 0.7329, 0.6196, 0.2931], ["Ga", 0.4458, 0.9348, 0.5457], ["Ga", 0.2689, 0.2864, 0.8438], ["O", 0.8975, 0.4389, 0.6371], ["Ga", 0.7749, 0.1077, 0.8035], ["O", 0.2876, 0.969, 0.5529], ["Ga", 0.2927, 0.5841, 0.5447], ["O", 0.902, 0.8783, 0.3273], ["O", 0.6711, 0.5346, 0.8013], ["O", 0.5393, 0.928, 0.6043], ["O", 0.1466, 0.1022, 0.8284], ["Ga", 0.4056, 0.4424, 0.3366], ["Ga", 0.385, 0.2936, 0.4505], ["La", 0.6559, 0.7348, 0.812], ["O", 0.9308, 0.293, 0.3197], ["La", 0.9738, 0.3617, 0.8883], ["La", 0.8132, 0.5049, 0.4572], ["Ga", 0.7398, 0.8327, 0.4644], ["La", 0.3775, 0.7672, 0.664], ["Ga", 0.7058, 0.5025, 0.7364], ["O", 0.8098, 0.1285, 0.6153], ["La", 0.0294, 0.6982, 0.8199], ["O", 0.6812, 0.6575, 0.489], ["Ga", 0.0154, 0.9593, 0.2677], ["O", 0.5955, 0.1149, 0.5267], ["O", 0.7204, 0.8028, 0.5984], ["Ga", 0.8547, 0.5547, 0.5935], ["La", 0.8219, 0.0443, 0.3312], ["Ga", 0.2054, 0.2918, 0.5402], ["O", 0.0119, 0.5297, 0.3875], ["O", 0.8935, 0.5563, 0.7428], ["O", 0.9118, 0.5611, 0.2932], ["O", 0.4773, 0.9859, 0.7196], ["O", 0.8697, 0.3153, 0.4665], ["O", 0.4455, 0.5848, 0.5722], ["O", 0.9704, 0.6517, 0.5355], ["O", 0.9293, 0.8837, 0.4473], ["O", 0.6693, 0.6362, 0.7028], ["Ga", 0.3098, 0.094, 0.6044], ["Ga", 0.0017, 0.2749, 0.7452], ["Ga", 0.5217, 0.7778, 0.36], ["O", 0.4677, 0.8606, 0.4848], ["O", 0.1464, 0.5754, 0.8501], ["O", 0.8786, 0.5027, 0.872], ["Ga", 0.516, 0.2147, 0.3621], ["O", 0.2977, 0.899, 0.8092], ["O", 0.6527, 0.6276, 0.8955], ["Ga", 0.6267, 0.6447, 0.5547], ["O", 0.5753, 0.3327, 0.7082], ["O", 0.5405, 0.6264, 0.3457], ["O", 0.612, 0.941, 0.8137], ["O", 0.1579, 0.4151, 0.5711], ["O", 0.3648, 0.1462, 0.2049], ["Ga", 0.7929, 0.7554, 0.6545], ["H", 0.1624, 0.4869, 0.2165], ["H", 0.8485, 0.8325, 0.1962], ["H", 0.4614, 0.896, 0.2804], ["H", 0.7344, 0.3854, 0.2127], ["H", 0.8303, 0.0009, 0.9178], ["H", 0.6382, 0.1179, 0.8697], ["H", 0.7532, 0.6898, 0.901], ["H", 0.5068, 0.6686, 0.9011]]}, "structure_after_r2scan": {"lattice_angstrom": [[10.97, 0.0, 0.0], [-5.485, 9.5, 0.0], [0.0, 0.0, 26.028]], "sites_fractional": [["W", 0.2079, 0.6917, 0.0569], ["S", 0.8736, 0.3578, 0.9981], ["S", 0.8744, 0.3579, 0.1175], ["W", 0.3742, 0.0246, 0.0563], ["S", 0.0415, 0.6898, 0.9957], ["S", 0.0417, 0.6934, 0.117], ["W", 0.2084, 0.191, 0.0562], ["S", 0.8737, 0.8581, 0.9952], ["S", 0.8754, 0.8581, 0.1146], ["W", 0.375, 0.5242, 0.0566], ["S", 0.0421, 0.1924, 0.9962], ["S", 0.0419, 0.1903, 0.1171], ["W", 0.5403, 0.8573, 0.057], ["S", 0.2079, 0.5252, 0.9967], ["S", 0.209, 0.5251, 0.1172], ["W", 0.542, 0.3578, 0.0569], ["S", 0.2089, 0.0254, 0.9951], ["S", 0.2061, 0.0227, 0.1159], ["W", 0.7069, 0.6907, 0.0556], ["S", 0.3761, 0.3582, 0.9961], ["S", 0.3746, 0.357, 0.1171], ["W", 0.8749, 0.0257, 0.056], ["S", 0.5401, 0.6916, 0.9965], ["S", 0.5417, 0.6907, 0.117], ["W", 0.7071, 0.1903, 0.057], ["S", 0.3742, 0.8572, 0.9962], ["S", 0.3741, 0.8588, 0.1173], ["W", 0.8753, 0.5258, 0.0572], ["S", 0.5418, 0.1915, 0.9961], ["S", 0.5413, 0.1903, 0.1167], ["W", 0.0419, 0.8578, 0.055], ["S", 0.709, 0.5236, 0.9965], ["S", 0.7083, 0.5266, 0.1167], ["W", 0.0422, 0.3577, 0.0573], ["S", 0.7058, 0.0238, 0.9966], ["S", 0.7083, 0.0241, 0.1171], ["La", 0.6452, 0.1688, 0.6707], ["Ga", 0.0731, 0.8443, 0.6795], ["O", 0.5838, 0.9085, 0.3114], ["Ga", 0.2806, 0.5205, 0.7427], ["La", 0.6347, 0.4022, 0.8714], ["O", 0.8017, 0.6255, 0.3841], ["La", 0.1452, 0.6981, 0.3133], ["La", 0.3105, 0.0791, 0.7657], ["O", 0.4034, 0.7085, 0.7583], ["Ga", 0.4868, 0.2919, 0.244], ["O", 0.4953, 0.2119, 0.6076], ["Ga", 0.9846, 0.0052, 0.7348], ["La", 0.4538, 0.4179, 0.6479], ["Ga", 0.5733, 0.264, 0.5435], ["O", 0.8485, 0.9672, 0.7847], ["Ga", 0.2463, 0.9673, 0.4226], ["O", 0.4597, 0.1585, 0.2965], ["O", 0.413, 0.2561, 0.8336], ["O", 0.0903, 0.4584, 0.7282], ["O", 0.1879, 0.8121, 0.4649], ["O", 0.4354, 0.3248, 0.3822], ["O", 0.4647, 0.4284, 0.2741], ["O", 0.66, 0.8754, 0.408], ["Ga", 0.7104, 0.9611, 0.5808], ["Ga", 0.0883, 0.3168, 0.2898], ["O", 0.4571, 0.6894, 0.8745], ["O", 0.3581, 0.8606, 0.2626], ["O", 0.8007, 0.1797, 0.7333], ["O", 0.959, 0.2432, 0.8131], ["O", 0.2088, 0.3722, 0.3456], ["O", 0.7585, 0.3972, 0.5472], ["Ga", 0.2871, 0.5416, 0.8577], ["O", 0.4356, 0.0596, 0.4079], ["O", 0.0679, 0.8927, 0.7499], ["O", 0.2681, 0.7312, 0.5702], ["La", 0.9112, 0.2998, 0.5574], ["O", 0.8782, 0.0627, 0.8908], ["O", 0.2763, 0.2391, 0.5899], ["Ga", 0.8655, 0.4163, 0.3401], ["Ga", 0.4355, 0.8795, 0.7833], ["O", 0.6994, 0.3022, 0.3761], ["O", 0.126, 0.8643, 0.3706], ["O", 0.8445, 0.826, 0.2345], ["O", 0.3096, 0.4433, 0.7999], ["Ga", 0.9556, 0.9863, 0.8465], ["Ga", 0.1435, 0.7763, 0.5351], ["O", 0.7388, 0.9623, 0.5103], ["Ga", 0.9965, 0.5382, 0.6926], ["La", 0.0802, 0.3794, 0.4229], ["Ga", 0.0245, 0.0724, 0.4569], ["O", 0.9325, 0.9246, 0.6722], ["O", 0.2166, 0.3709, 0.8936], ["O", 0.2106, 0.1047, 0.4465], ["O", 0.9242, 0.7057, 0.6389], ["O", 0.2405, 0.0098, 0.6659], ["O", 0.8953, 0.801, 0.8536], ["La", 0.6623, 0.0866, 0.4478], ["O", 0.6721, 0.4215, 0.2297], ["O", 0.1474, 0.7186, 0.6852], ["O", 0.3488, 0.5358, 0.6784], ["O", 0.9411, 0.1304, 0.4088], ["O", 0.0246, 0.1628, 0.5153], ["O", 0.5371, 0.3208, 0.4821], ["O", 0.7018, 0.2012, 0.851], ["O", 0.2119, 0.5718, 0.4799], ["O", 0.0259, 0.1325, 0.27], ["O", 0.1494, 0.4861, 0.2561], ["O", 0.1045, 0.1938, 0.726], ["Ga", 0.305, 0.7394, 0.4467], ["Ga", 0.9415, 0.8074, 0.3857], ["O", 0.6658, 0.5403, 0.6001], ["O", 0.33, 0.7238, 0.3783], ["O", 0.1384, 0.902, 0.2626], ["Ga", 0.3289, 0.0091, 0.2522], ["O", 0.2868, 0.3725, 0.4785], ["La", 0.7227, 0.6183, 0.2949], ["Ga", 0.4357, 0.9282, 0.5459], ["Ga", 0.2605, 0.2797, 0.8434], ["O", 0.8886, 0.4344, 0.6376], ["Ga", 0.7668, 0.1032, 0.8009], ["O", 0.2782, 0.9652, 0.5525], ["Ga", 0.2865, 0.5821, 0.5441], ["O", 0.8954, 0.8758, 0.3281], ["O", 0.665, 0.5302, 0.8008], ["O", 0.5304, 0.9248, 0.605], ["O", 0.1374, 0.0956, 0.8284], ["Ga", 0.3944, 0.4345, 0.3372], ["Ga", 0.3757, 0.2887, 0.4505], ["La", 0.6439, 0.7283, 0.8081], ["O", 0.9195, 0.2883, 0.3182], ["La", 0.9672, 0.3571, 0.8852], ["La", 0.8008, 0.5002, 0.4583], ["Ga", 0.7298, 0.8273, 0.4646], ["La", 0.3704, 0.7621, 0.6641], ["Ga", 0.7014, 0.5006, 0.7356], ["O", 0.8008, 0.1261, 0.6148], ["La", 0.0227, 0.6957, 0.8198], ["O", 0.6742, 0.6532, 0.4899], ["Ga", 0.0106, 0.9573, 0.2693], ["O", 0.5864, 0.1083, 0.5271], ["O", 0.7109, 0.8004, 0.5993], ["Ga", 0.8455, 0.55, 0.594], ["La", 0.8126, 0.0399, 0.3309], ["Ga", 0.198, 0.2904, 0.5403], ["O", 0.0091, 0.527, 0.3859], ["O", 0.8883, 0.5521, 0.7433], ["O", 0.9, 0.5554, 0.2934], ["O", 0.4687, 0.9811, 0.7205], ["O", 0.8615, 0.3142, 0.4672], ["O", 0.4371, 0.5797, 0.5719], ["O", 0.9622, 0.6447, 0.5359], ["O", 0.9201, 0.8794, 0.448], ["O", 0.6661, 0.6381, 0.7052], ["Ga", 0.2994, 0.0895, 0.6041], ["Ga", 0.9958, 0.2696, 0.7433], ["Ga", 0.5127, 0.7719, 0.3603], ["O", 0.4585, 0.854, 0.4851], ["O", 0.1416, 0.5705, 0.8497], ["O", 0.8721, 0.4982, 0.8732], ["Ga", 0.509, 0.2095, 0.3629], ["O", 0.2878, 0.8907, 0.8095], ["O", 0.6422, 0.6201, 0.8957], ["Ga", 0.6191, 0.6429, 0.5555], ["O", 0.5699, 0.3311, 0.7075], ["O", 0.5287, 0.6181, 0.3471], ["O", 0.6053, 0.9377, 0.814], ["O", 0.1508, 0.4141, 0.5708], ["O", 0.3703, 0.1451, 0.2038], ["Ga", 0.7853, 0.7521, 0.6545], ["H", 0.2072, 0.5047, 0.2259], ["H", 0.847, 0.8271, 0.1974], ["H", 0.453, 0.8861, 0.2779], ["H", 0.746, 0.3986, 0.2274], ["H", 0.8181, 0.9948, 0.916], ["H", 0.6276, 0.1144, 0.8657], ["H", 0.7438, 0.6861, 0.8972], ["H", 0.5099, 0.6612, 0.8974]]}, "definitions": "The barrier for holes is the channel's valence edge less the insulator's, and that for electrons is the insulator's conduction edge less the channel's. By our own rule, the glass's valence edge passes over one filled level for every 20 anions, which in oxides usually puts it 0.2 to 0.7 eV under the highest, and with nitrogen can put it further. Its conduction edge passes over up to as many empty levels that are spread over fewer than ten atoms.", "run_times": ["r²SCAN and HSE06 on the channel in our DFT code, 2 runs (3 to 12 atoms): 22 to 28 s each on 16 vCPUs (AMD EPYC, Intel Xeon).", "melt, quench and vibrations of the glass with PET-MAD, 6 runs (110 atoms): 2,266 to 2,457 s each on 4 vCPUs (AMD EPYC).", "r²SCAN relaxation of the glass in our DFT code, 6 runs (110 atoms): 172 to 294 s each on 16 vCPUs (AMD EPYC, Intel Xeon).", "levels of the glass in our DFT code, once with HSE06 and twice with dielectric-dependent PBE0, 6 runs (110 atoms): 344 to 837 s each on 16 vCPUs (AMD EPYC, Intel Xeon).", "melt and quench of the film with PET-MAD, 16 runs (137 atoms): 1,818 to 2,913 s each on 4 vCPUs (AMD EPYC).", "relaxation of the sheet on the film with PET-MAD and D3, 16 runs (173 atoms): 175 to 677 s each on 4 vCPUs (AMD EPYC, Intel Xeon).", "r²SCAN+rVV10 relaxation of the stack in our DFT code, 16 runs (173 atoms): 71 to 348 s each on 16 vCPUs (AMD EPYC, Intel Xeon)."]}